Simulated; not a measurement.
{"formula": "Li2LaCeS4", "space_group": "P2/m", "property": "magnetic ground state among collinear orders", "method": {"name": "r²SCAN", "program": "dft", "known_error": "On compounds of Ce, Yb and the actinides in our tests, it told rightly whether a magnet has a net moment or is an antiferromagnet in 29 of 41, and gave moments to 30 of 43 that have no magnetic order. Its competing phases and elements may have used any of our builds. Put on one zero, their energies agreed within 0.13 meV per atom in nine of ten, but about one magnetic run in fifty ended in another state."}, "notes": ["The moments are spins alone, and a site's is that within a sphere whose radius is about 0.4 of its atom's shortest bond.", "r²SCAN leaves the 4f electron of trivalent Ce at the Fermi level, which can make an insulator a metal. A partly filled 4f shell has several states in r²SCAN, and a calculation can end in one that is up to 0.1 eV per atom above the lowest.", "Beside the open 4f shell of trivalent Ce, Eu or Yb, the gap in r²SCAN usually opens at the 4f levels, and was 4 to 8 times too narrow in our tests on five oxides.", "The moment on Ce is the spin alone, without the orbital moment, which opposes the spin and is usually larger."], "caution": "Some of these results are doubtful; see the notes after them.", "values": {"magnetic_order": "ferromagnetic", "kind_of_order_is_decided_in_this_method": false, "net_moment_μB_per_formula_unit": 1.0, "magnetisation_T": 0.064, "site_moments_μB": {"Ce": 0.99}, "list_of_orders": [{"order": "spins opposed in all of the Ce–Ce pairs at 4.13 Å, none at 6.64 Å and none at 7.16 Å", "energy_meV_per_magnetic_atom": -0.2}, {"order": "spins opposed in none of the Ce–Ce pairs at 4.13 Å, all at 6.64 Å and none at 7.16 Å", "energy_meV_per_magnetic_atom": -0.1}, {"order": "spins opposed in all of the Ce–Ce pairs at 4.13 Å, all at 6.64 Å and none at 7.16 Å", "energy_meV_per_magnetic_atom": -0.1}, {"order": "spins opposed in none of the Ce–Ce pairs at 4.13 Å, none at 6.64 Å and all at 7.16 Å", "energy_meV_per_magnetic_atom": 0.0}, {"order": "parallel spins", "energy_meV_per_magnetic_atom": 0}]}, "structure": {"cell": {"a": 6.644, "b": 4.133, "c": 7.159, "beta": 111.07}, "sites": [["Li", "1a", 0, 0, 0], ["Li", "1f", 0, 0.5, 0.5], ["La", "1e", 0.5, 0.5, 0], ["Ce", "1g", 0.5, 0, 0.5], ["S", "2m", 0.2434, 0, 0.7449], ["S", "2n", 0.244, 0.5, 0.2506]], "relaxed_in": "r²SCAN", "starting_structure": "a calculated one from the Alexandria database"}, "ground_state": {"method": "r²SCAN", "program": "dft", "energy_above_hull_meV_per_atom": 52}, "notes_on_the_results": {"notes": ["By their coarse meshes of k-points, the list's energies can be several meV off.", "The lowest orders that were compared lie within 1 meV per magnetic atom of each other, so in this method the crystal would order only below about 10 K, if at all, unless other pairs of spins couple more strongly.", "The magnetic order is undecided, since the lowest states are too close to rank with confidence. One of them has opposed spins and no net moment, and the values are for another.", "This is the lowest state found from nine collinear starts. The list's distances and energies, per Ce, are from rougher runs with fewer k-points, on the structure relaxed from parallel spins. With the full k-points, and relaxed only where that promised a gain, the best other state lies 0.3 meV per Ce higher. The gap depends on the order: in r²SCAN and on the same k-points, another state, with opposed spins and no net moment, has a gap that is 0.08 eV wider. The list leaves out further states, from 0.0 up."]}}